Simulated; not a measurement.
{"formula": "TlH2F3", "space_group": "C2/c", "property": "band gap", "method": {"name": "HSE06, without phonons or spin–orbit coupling, but for the values that name the coupling", "program": "dft", "known_error": "In our tests on ten halides of Tl or Pb, HSE06 without spin–orbit coupling missed the measured gap by 0.3 eV on average, either way."}, "notes": ["The change that spin–orbit coupling makes to the gap is from HSE06 made self-consistent with it.", "In our tests on five halides of Tl or Pb, HSE06's gap with the coupling was 0.4 to 1.0 eV narrower than the measured one.", "Coordinates of k are in the reciprocal axes of the conventional cell."], "caution": "The crystal's structure or ground state is in some doubt; see the notes after the results.", "values": {"band_gap_eV": 5.84, "gap_type": "direct", "valence_top_at": "zone-boundary point k = (1, 0, −1)", "conduction_bottom_at": "zone-boundary point k = (1, 0, −1)", "least_direct_gap_eV": 5.84, "band_gap_with_spin_orbit_eV": 5.6, "gap_type_with_spin_orbit": "indirect, but nearly direct", "least_direct_gap_with_spin_orbit_eV": 5.62}, "structure": {"cell": {"a": 8.971, "b": 6.541, "c": 7.754, "beta": 137.04}, "sites": [["Tl", "4e", 0, 0.0861, 0.25], ["H", "8f", 0.0985, 0.3733, 0.7213], ["F", "4e", 0, 0.504, 0.25], ["F", "8f", 0.183, 0.272, 0.7194]], "relaxed_in": "r²SCAN", "starting_structure": "a calculated one from the Alexandria database"}, "ground_state": {"method": "r²SCAN", "program": "dft", "energy_above_hull_meV_per_atom": 2, "band_gap_eV": 5.13, "band_gap_with_spin_orbit_eV": 4.87, "magnetic_order": "none"}, "notes_on_the_results": {"notes": ["The conduction bands are as low at a point near k = (0.53, 0.54, −0.14), to within 0.01 eV.", "The remaining notes are on the crystal's structure and ground state.", "The crystal's relaxation moved far from the starting structure."]}, "run_times": {"this_property": ["HSE06 single point with band energies, 2 runs (12 atoms): 8 s (3×3×3 k-mesh, bands at 3 k-points) and 10 s (36 k-points, bands at 6 k-points) on 16 vCPUs (AMD EPYC).", "HSE06+SOC single point with band energies (12 atoms, 3×3×3 k-mesh, bands at 3 k-points): 36 s on 16 vCPUs (AMD EPYC).", "Together these used 14 vCPU-minutes."]}}